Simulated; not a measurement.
{"film": "amorphous In₂O₃", "defect": "an oxygen vacancy", "method": "Plane-wave PAW DFT in VASP 6.6.1, with the potentials In_d, Ga_d_GW, Zn, O and H, at 450 eV, in a periodic amorphous cell of about 72 metal atoms, made self-consistent at the one k-point (¼, ¼, ¼). Each run begins with a rough one in PBEsol, which in a charged cell gives a BRMIX warning, as it starts from neutral atoms. Every run is a single point at a structure that r²SCAN relaxed in our DFT code, in a cell that a learned potential had quenched. A defect's structure is a minimum from a search about one site. It needn't be the lowest there, nor its charge the stable one. The cell has one defect for about 100 O, and a uniform background cancels any charge. Its O are matched to the perfect film's by the least movement, which also names any vacant site, and a distance from the defect is from the nearest of that site and its H. r²SCAN and LAK are meta-GGAs, and HSE06 is a screened hybrid. A shift is a core electron's binding energy, as XPS sees it, less its element's mean in the perfect cell. An initial-state shift has no hole, and is that of the depth of r²SCAN's 1s level, for the metals too. A shift with the hole comes from the cost in total energy of taking an electron from one atom's O 1s, In 3d, Ga 2p or Zn 2p shell and out of the cell, while the valence electrons relax, without spin, and the atoms and the other core electrons are held. That cost less the 1s level's depth is set against its mean over eight O, or two atoms of that metal, drawn at random from the perfect cell, and the difference is added to the initial-state shift. A defect's cell is aligned with the perfect one on the levels of the half of the atoms that lie furthest from the defect. The atoms described are any hydroxyl's O, the nearest metal to any H on metal and, where electrons are trapped, the nearby metal or pair of metals whose spheres gain most s electrons in r²SCAN. Beside an H, those must also match the metals that hold the electrons in our DFT code. If that leaves no O or no metal, the most changed one is added, which is that within 4 Å whose 1s level the defect moves most, up or down. In, Ga and Zn count as bonded to O within 2.65, 2.35 and 2.5 Å, and to H within 2.45, 2.2 and 2.25, and H to O within 1.3.", "film's_making": "The film is modelled by 7 cubic, periodic and stoichiometric cells of 180 atoms, with no surface and no hydrogen of their own. A learned potential cooled each from a melt, at 30 K/ps from 1,900 to 700 K, at no pressure. Most compositions were cooled more slowly, but those like this one then tend to crystallise. 5 more of this film's cells were dropped for beginning to crystallise. r²SCAN relaxed the cells to zero pressure, though a cube keeps a shear stress of about 1 GPa, and aged them: it put a vacancy (neutral, and +2) or a proton at each O, or a hydride beside each metal atom, relaxed, undid that and relaxed again, and kept any form that was over 0.04 eV lower with no O–O or metal–metal bond. A wider search can still find lower ones. A sputtered or ALD film isn't made so, and its structure may differ.", "known_errors": "An initial-state shift can have the wrong sign beside a defect: in our first 450 or so defects, r²SCAN's hole added 0.4 to 1.0 eV at a hydroxyl, and took 0.3 to 1.0 eV from a metal with trapped electrons, 0.2 ± 0.1 from a hydride's metal and 0.1 ± 0.2 from an O beside a vacancy. Beside a charged defect that was alone, with no free carriers, the shifts would be roughly 0.2 eV higher for each positive charge and lower for each negative one, which can be 100% of them, and that isn't added. The few drawn atoms leave the zero of the shifts with a hole unsure by about 0.04 eV, or 8% of a shift of 0.5 eV. In five defects' cells, a cutoff of 600 eV or four k-points moved r²SCAN's shifts by at most 0.01 eV, or 2% of their mean size. Between gases, such shifts were within about 5% of those of PySCF with all electrons, though each metal had only two or three gases. No larger cell was tried, and no second code has repeated a film.", "lab_check": "Against hydroxyls' measured O 1s shifts in eight crystalline hydroxides and oxyhydroxides, r²SCAN's were 14% (0.16 eV) off on average, mostly too small, which passes our bar of 25%. LAK's and HSE06's were 12% off. In amorphous InGaZnO₄, ZnGa₂O₄ and ZnAl₂O₄, seven separations of O 1s from a metal's line, less the same in that metal's own oxide, were 92% (0.23 eV) off in r²SCAN, which misses that bar, though the sources themselves scatter by 0.1 to 0.3 eV. The shifts of metal–metal bonds in GaSe and InSe had the right sign and were 33% too small, but are too few for a test. No shift at a vacancy or a hydride was checked.", "series": "XPS shifts: oxygen vacancies in amorphous In₂O₃", "cell": {"name": "cell 3, site 165", "atoms_with_no_defect": "In72 O108", "side_Å": 13.46, "film's_density_g/cm³": 6.77}, "charge": "0", "metals_about_the_vacant_site_in_the_perfect_film": "In3", "atoms_within_4_Å_of_the_defect_or_described_below,_by_their_numbers_in_this_cell,_xyz_in_Å": "the vacant site: 0.00 0.00 0.00; In 43: 1.02 0.57 1.52; In 71: -1.20 2.06 -0.08; O 158: 1.94 -0.38 -1.76; O 131: -2.07 -1.93 1.23; O 146: -2.77 1.02 0.98; O 159: 0.11 2.71 1.53; O 138: 0.38 2.80 -1.32; In 57: 0.92 -2.12 -2.12; O 103: 2.62 1.65 0.52; O 150: -0.56 0.63 3.14; O 118: -2.31 1.38 -1.94; O 98: 1.90 -3.05 -0.37; In 8: -2.45 -0.47 2.69; O 135: 2.36 -0.77 2.74; O 141: 0.15 -0.86 -3.72; In 70: 3.69 0.45 -0.97; O 89: -0.90 -3.17 -2.01; In 59: -0.71 -3.34 1.88; In 18: -3.86 0.34 -0.77; In 46: 1.71 0.75 -3.49; In 67: -1.63 0.23 -3.60; In 33: 1.56 3.65 0.26", "about_this_form": ["This form is a minimum in r²SCAN, but not in HSE06. Relaxing it in HSE06 in our DFT code led to another structure, with a move of 0.7 Å and a formation energy about 0.1 eV lower. All values here, HSE06's included, are at r²SCAN's structure.", "In r²SCAN this form's highest filled level lies over the conduction edge or within 0.3 eV of it, so in a larger cell the band may take its electrons.", "The film doesn't go back once this defect is undone, so its changes include a lasting rearrangement.", "In 71 gains under 0.2 e of Bader charge in our DFT code's r²SCAN, or a tenth of the two trapped electrons, so it isn't counted as sharing them."], "atoms": [{"line": "O 1s of atom 98", "is": "the most changed O within 4 Å", "neighbours_(and_how_many_O_each_metal_has)": "In at 2.08 Å (5 O), In at 2.09 Å (6 O), In at 2.21 Å (5 O)", "from_the_defect_Å": 3.61, "in_the_perfect_film": "In at 2.08 Å (5 O), In at 2.15 Å (5 O), In at 2.22 Å (5 O)", "moved_from_there_Å": 0.18, "initial-state_shift_in_r²SCAN_eV": -0.24, "of_which_the_change_from_the_perfect_film_eV": -0.47, "shift_with_the_hole_eV": {"r²SCAN": -0.34, "LAK": -0.33, "HSE06": -0.34}}, {"line": "In 3d of atom 43", "is": "a metal with a share of the trapped electrons", "neighbours": "O at 2.17, 2.25, 2.26 and 2.33 Å; nearest metal In at 3.12 Å", "from_the_defect_Å": 1.92, "in_the_perfect_film": "O at 2.09, 2.11, 2.16, 2.19 and 2.19 Å; nearest metal In at 3.11 Å", "moved_from_there_Å": 0.18, "s_electrons_gained_in_r²SCAN": 0.18, "initial-state_shift_in_r²SCAN_eV": 0.69, "of_which_the_change_from_the_perfect_film_eV": 0.3, "shift_with_the_hole_eV": {"r²SCAN": -0.43, "LAK": -0.46, "HSE06": -0.58}}, {"line": "In 3d of atom 71", "is": "a metal that gains s electrons but holds little of the trapped ones", "neighbours": "O at 2.14, 2.15, 2.17, 2.18 and 2.27 Å; nearest metal In at 3.12 Å", "from_the_defect_Å": 2.39, "in_the_perfect_film": "O at 2.19, 2.20, 2.20, 2.21, 2.23 and 2.26 Å; nearest metal In at 3.11 Å", "moved_from_there_Å": 0.22, "s_electrons_gained_in_r²SCAN": 0.05, "initial-state_shift_in_r²SCAN_eV": 0.35, "of_which_the_change_from_the_perfect_film_eV": 0.32, "shift_with_the_hole_eV": {"r²SCAN": -0.12, "LAK": -0.18, "HSE06": -0.19}}], "other_atoms_within_4_Å": {"columns": "the atom (and its neighbours), its distance from the defect in Å, its initial-state shift in r²SCAN, and the change in that from the perfect film, in eV", "rows": ["O 158 (In3) 2.65 -0.19 0.29", "O 131 (In3) 3.09 -0.61 -0.06", "O 146 (In4) 3.11 0.21 0.14", "O 159 (In4) 3.12 -0.10 -0.04", "O 138 (In3) 3.12 -0.06 0.05", "In 57 (5 O) 3.13 -0.06 -0.10", "O 103 (In4) 3.14 0.23 0.19", "O 150 (In4) 3.25 0.36 -0.21", "O 118 (In4) 3.32 0.65 -0.05", "In 8 (6 O) 3.66 0.06 -0.10", "O 135 (In3) 3.70 0.53 -0.24", "O 141 (In4) 3.82 0.09 0.06", "In 70 (6 O) 3.84 -0.16 0.14", "O 89 (In3) 3.86 -0.33 -0.31", "In 59 (5 O) 3.90 -0.19 -0.18", "In 18 (6 O) 3.95 0.05 -0.03", "In 46 (5 O) 3.96 0.17 0.04", "In 67 (5 O) 3.96 0.33 0.08", "In 33 (6 O) 3.98 0.07 -0.04"]}, "initial-state_shifts_in_r²SCAN_of_the_cell's_107_O": {"mean_change_from_the_perfect_film_of_the_12_within_4_Å_eV": -0.06, "greatest_eV": {"here": 0.91, "at_the_same_sites_in_the_perfect_film": 0.77}, "number_over_+0.8_eV": {"here": 1, "at_the_same_sites_in_the_perfect_film": 0}}, "mean_seconds_for_one_hole_on_16_vCPUs,_with_the_last_two_starting_from_r²SCAN's_orbitals": {"the start in PBEsol": 244, "r²SCAN": 396, "LAK": 625, "HSE06": 2316}, "run_times": ["r²SCAN ground state, with core levels and field gradients, in VASP, 2 runs (179 to 180 atoms): 461 to 554 s each on 16 vCPUs (AMD EPYC, Intel Xeon).", "single points with a core hole in r²SCAN, then LAK, then HSE06, in VASP, 3 runs (179 atoms): 3,438 to 3,766 s each on 16 vCPUs (AMD EPYC, Intel Xeon).", "LAK ground state, with core levels and field gradients, in VASP (179 atoms): 628 s on 16 vCPUs (Intel Xeon).", "HSE06 ground state, with core levels and field gradients, in VASP (179 atoms): 7,411 s on 16 vCPUs (AMD EPYC)."]}